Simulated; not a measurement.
{"formula": "Cu4Ag", "space_group": "P4/nmm", "property": "relaxed structure and formation energy", "method": {"name": "r²SCAN", "program": "dft", "known_error": "On alloys and other crystals with few anions or none in our tests, it missed measured formation enthalpies by 0.05 eV per atom and volumes by 1.5% on average. Its competing phases and elements may have used any of our builds. Put on one zero, their energies agreed within 0.13 meV per atom in nine of ten, but about one magnetic run in fifty ended in another state."}, "notes": ["A learned potential took the relaxation's first steps, and DFT finished it. No distortion of lower symmetry was looked for, except any that an order of spins or orbitals brings, so the crystal may be unstable against one.", "The hull is built from a list of measured and predicted phases of these elements, in the same method. Most of those were relaxed by a learned potential and then loosely by DFT, which in a few left the potential's cell as it was.", "In our tests the cohesive energies of 22 transition metals missed by 0.4 eV per atom on average, and a compound carries its elements' errors in proportion.", "The states at the Fermi level are averaged over about 0.1 eV.", "A label such as Cu1 counts that element's sites, in the structure's order.", "The formation energy is relative to fcc Cu and fcc Ag.", "Our list of phases has no other structure of this formula, so none was compared."], "values": {"formation_energy_eV_per_atom": 0.052, "energy_above_hull_meV_per_atom": 52, "cohesive_energy_eV_per_atom": 3.64, "band_gap_eV": 0.0, "states_at_fermi_level_per_eV_per_atom": 0.28, "unenhanced_sommerfeld_coefficient_mJ_per_K2_per_mol_of_atoms": 0.67, "density_g_per_cm3": 9.51, "volume_Å3_per_atom": 12.65, "magnetic_order": "none", "dimensions_of_bonding": 3, "is_polar": false, "nearest_neighbours_Å": {"Cu–Cu": 2.48, "Ag–Ag": 2.72}, "neighbours": {"Cu1": "12 Cu (8 at 2.48 and 4 at 2.72 Å) [cuboctahedron]", "Cu2": "12 Cu (8 at 2.48 and 4 at 2.72 Å) [cuboctahedron]", "Cu3": "8 Cu (4 at 2.48 and 4 at 2.72 Å) and 4 Ag at 2.72 Å [cuboctahedron]", "Cu4": "12 Cu (8 at 2.48 and 4 at 2.72 Å) [cuboctahedron]", "Ag": "8 Ag (4 at 2.72 and 4 at 2.96 Å) and 4 Cu at 2.72 Å [cuboctahedron]"}, "lowest_mixture_of_other_formulas": [{"formula": "Cu", "share_of_atoms": 0.8}, {"formula": "Ag", "share_of_atoms": 0.2}], "energy_above_that_mixture_meV_per_atom": 52}, "structure": {"origin_choice": 2, "cell": {"a": 2.717, "c": 17.124}, "sites": [["Cu", "2c", 0.25, 0.25, 0.0459], ["Cu", "2c", 0.25, 0.25, 0.2298], ["Cu", "2c", 0.25, 0.25, 0.6782], ["Cu", "2c", 0.25, 0.25, 0.8621], ["Ag", "2c", 0.25, 0.25, 0.4344]], "relaxed_in": "r²SCAN", "before_relaxation": {"source": "a calculated one from the Open Quantum Materials Database", "space_group": "P4/nmm", "origin_choice": 2, "cell": {"a": 2.733, "c": 17.471}, "sites": [["Cu", "2c", 0.25, 0.25, 0.0463], ["Cu", "2c", 0.25, 0.25, 0.2307], ["Cu", "2c", 0.25, 0.25, 0.6765], ["Cu", "2c", 0.25, 0.25, 0.8607], ["Ag", "2c", 0.25, 0.25, 0.4354]]}}, "notes_on_the_results": {"notes": ["The relaxed crystal is itself among the listed phases, one from OQMD.", "No lower state came from starting with parallel spins."]}, "run_times": {"relaxation_and_ground_state": ["The learned potential PET-MAD, first guess at the structure, which DFT may not use (10 atoms): 9 s on 4 vCPUs (Intel Xeon).", "r²SCAN single point, 5 runs (10 atoms): from 6 s (242 k-points, light settings) to 26 s (242 k-points, spin-polarised, light settings) on 4 vCPUs, summing to 70 s.", "r²SCAN relaxation, 2 runs (10 atoms): 20 s (392 k-points, 6 steps) and 37 s (676 k-points, 5 steps) on 4 vCPUs.", "r²SCAN single point with band energies (10 atoms, 392 k-points, bands at 198 k-points): 43 s on 4 vCPUs (Intel Xeon Platinum 8488C).", "Together these used 12 vCPU-minutes."]}}